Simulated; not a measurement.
{"formula": "Ag4AuIn", "space_group": "Cmmm", "property": "Bader charges", "method": {"name": "r²SCAN, with Bader's analysis of the density", "program": "our DFT code", "known_error": "In our tests on over 100 crystals, our DFT code's and VASP's mean charges of an element differed by 0.01 e in the median, and by about 0.3 e at most, in perchlorates, where our DFT code's match a calculation with all the electrons."}, "notes": ["A Bader charge is not an oxidation state: in a salt it's usually smaller, and in an alloy it also counts how the atoms share the space.", "Our own script averages the atoms' charges, and gives any maximum of the density on a bond between two like atoms of a non-metal or metalloid to those atoms.", "Electrons between the atoms, as in an electride, count as an atom's unless the density has a maximum there.", "The values leave out spin–orbit coupling."], "values": {"mean_charges_e": {"Ag": -0.01, "Au": -0.61, "In": 0.64}, "mean_basin_volumes_Å3": {"Ag": 17.4, "Au": 21.4, "In": 17.1}}, "structure": {"cell": {"a": 4.11, "b": 12.815, "c": 4.107}, "sites": [["Ag", "4i", 0, 0.3296, 0], ["Ag", "4j", 0, 0.1687, 0.5], ["Au", "2a", 0, 0, 0], ["In", "2c", 0.5, 0, 0.5]], "relaxed_in": "r²SCAN", "starting_structure": "a calculated one from the Alexandria database"}, "ground_state": {"method": "r²SCAN", "program": "our DFT code", "energy_above_hull_meV_per_atom": 16, "magnetic_order": "none"}, "run_times": {"this_property": ["Our DFT code, r²SCAN single point with Bader charges (6 atoms, 768 k-points): 36 s on 4 vCPUs (Intel Xeon)."]}}